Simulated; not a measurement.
{"material": "Os(0001) on Ta-ended TaN(10−12) (tungsten carbide structure)", "family": "metal films on conducting carbides and nitrides", "design": {"metal": "Os(0001)", "substrate": "theta-TaN(10-12):Ta"}, "interface": "Os(0001) on Ta-ended TaN(10−12) (tungsten carbide structure)", "metal_structure": "hcp", "model": "A clean film on a clean face, at 0 K. It is strained to a common cell with at least six of its atoms to a layer, and never to a smaller one or a multiple of that, even where the two lattices match, so it usually meets the face at many different sites. The work of adhesion is the work to part them, or twice the metal's surface energy if that is less. The contact angle follows from it by the Young–Dupré equation.", "method": "r²SCAN+rVV10 with PAW at 450 eV, in the DFT code. The learned potential PET-MAD searched for the face's reconstruction and the film's placing, and DFT relaxed the lowest that it found, with the ceramic's lower half held and the film's outer layers rigid. There is no dipole correction. Each material's crystal and surface energy, and an insulator's band edges, were calculated once beforehand, and aren't among this design's timed runs.", "check_against_measurements": {"summary": "The work of adhesion was compared with published wetting, mostly read at second hand (Samsonov 1980, Xiao 1996, Nicholas 1998, Frage 2002, and others). Nearly all is of liquid drops, whose works were divided by 0.78, the median ratio of the liquids' measured tensions to the calculated surface energies. Only six pairs on these crystals were scored, too few for a verdict. Changes between Ag, Cu, Co and Ni on TiN were 0.89 J/m² off, against 1.68 for predicting none. The one change of substrate was 2.7 J/m² off, against a single doubtful angle for Co on ZrN, so the least change is supported only for a change of metal. On TiN and TiC, Ag, Cu, Co and Sn came out 0.5 to 1.2 J/m² too high. Pairs that reacted in the laboratory or were disputed were left out, though some are allowed here, such as Co on TiC. The angle was not scored, and the height is unchecked. Those six are all on the rock salt structure. Two that were found later, Cu on Mo₂C and Ag on Ti₂SnC, were missed by 0.1 and 0.2 J/m². The second was calculated to wet fully, so its value is just twice silver's surface energy. The other structures are unchecked, as are films of Sb, Bi and compounds.", "properties": {"work of adhesion": {"bar": "missed, with an error in a change of 1.30 J/m² where at most 0.45 was allowed, on 4 independent changes where 8 were needed", "least_change_taken_as_resolved": "1.5 J/m²"}}}, "warnings": ["This face's ending names its highest atoms, or an ionic crystal's highest cation, which needn't make up its whole outer plane."], "caution": "Some of these results are doubtful; see the notes after them.", "work_of_adhesion_J_per_m2": 4.99, "work_to_part_J_per_m2": 4.99, "work_to_part_before_sides_relax_J_per_m2": 6.26, "work_to_part_by_PET_MAD_J_per_m2": 4.7, "given_back_as_sides_relax_J_per_m2": {"film": 0.52, "ceramic": 0.75}, "contact_angle_degrees": 68, "metal_surface_energy_J_per_m2": 3.64, "ceramic_surface_energy_mean_of_both_faces_J_per_m2": 3.75, "first_layer_above_highest_ceramic_atom_angstrom": 1.79, "first_layer_to_nearest_ceramic_atom": {"Os–N": {"least_angstrom": 3.15, "mean_angstrom": 3.52, "film_atoms": 12, "film_atoms_near_the_least": 6, "near_means_within_angstrom": 0.35}, "Os–Ta": {"least_angstrom": 2.42, "mean_angstrom": 2.65, "film_atoms": 12, "film_atoms_near_the_least": 8, "near_means_within_angstrom": 0.35}}, "in_the_top_angstrom_of_a_cell_of_the_bare_face": "1 Ta and 1 N", "area_angstrom2": 85.5, "film_principal_strains": [0.0685, 0.0326], "angle_as_laid_between_film_shortest_in_plane_bond_and_face_shortest_repeat_degrees": 30.9, "k_mesh": [4, 2, 1], "crystals": ["TaN is indexed in P-6m2, with a = 2.930 Å, c = 2.880 Å, as DFT relaxed it. It started from the Crystallography Open Database's entry 1538016, which PET-MAD relaxed first."], "structure_relaxed_by_PET_MAD": {"cell_angstrom": [[-5.214, 2.618, 0.0], [-6.573, -13.091, 0.0], [0.0, 0.0, 27.594]], "elements": ["N", "N", "N", "N", "N", "Ta", "Ta", "Ta", "Ta", "Ta", "N", "N", "N", "N", "N", "Ta", "Ta", "Ta", "Ta", "Ta", "N", "N", "N", "N", "N", "Ta", "Ta", "Ta", "Ta", "Ta", "N", "N", "N", "N", "N", "Ta", "Ta", "Ta", "Ta", "Ta", "N", "N", "N", "N", "N", "Ta", "Ta", "Ta", "Ta", "Ta", "N", "N", "N", "N", "N", "Ta", "Ta", "Ta", "Ta", "Ta", "N", "N", "N", "N", "N", "Ta", "Ta", "Ta", "Ta", "Ta", "Os", "Os", "Os", "Os", "Os", "Os", "Os", "Os", "Os", "Os", "Os", "Os", "Os", "Os", "Os", "Os", "Os", "Os", "Os", "Os", "Os", "Os", "Os", "Os", "Os", "Os", "Os", "Os", "Os", "Os", "Os", "Os", "Os", "Os", "Os", "Os", "Os", "Os", "Os", "Os", "Os", "Os", "Os", "Os", "Os", "Os", "Os", "Os"], "positions_angstrom": [[-5.092, -8.918, 5.5], [-3.777, -6.3, 5.5], [-2.462, -3.681, 5.5], [-1.148, -1.063, 5.5], [-6.406, -11.536, 5.5], [-6.61, -9.795, 6.269], [-5.296, -7.176, 6.269], [-3.981, -4.558, 6.269], [-2.666, -1.94, 6.269], [-1.351, 0.678, 6.269], [-7.166, -6.237, 6.782], [-5.852, -3.619, 6.782], [-4.537, -1.0, 6.782], [-3.222, 1.618, 6.782], [-8.481, -8.855, 6.782], [-9.085, -6.913, 7.394], [-7.77, -4.294, 7.394], [-6.456, -1.676, 7.394], [-5.141, 0.942, 7.394], [-10.4, -9.531, 7.394], [-5.872, -8.526, 8.01], [-4.557, -5.908, 8.01], [-3.243, -3.289, 8.01], [-1.928, -0.671, 8.01], [-7.187, -11.144, 8.01], [-7.811, -9.192, 8.775], [-6.497, -6.573, 8.775], [-5.182, -3.955, 8.775], [-3.867, -1.337, 8.775], [-2.552, 1.282, 8.775], [-8.435, -5.6, 9.154], [-7.12, -2.982, 9.154], [-5.805, -0.364, 9.154], [-4.491, 2.255, 9.154], [-9.749, -8.218, 9.154], [-5.175, -8.875, 10.036], [-3.861, -6.259, 10.028], [-2.546, -3.638, 10.033], [-1.234, -1.014, 10.046], [-6.496, -11.496, 10.043], [-7.093, -7.913, 10.472], [-5.782, -5.294, 10.434], [-4.462, -2.676, 10.471], [-3.154, -0.058, 10.454], [-8.409, -10.529, 10.454], [-9.048, -8.564, 11.228], [-7.735, -5.956, 11.218], [-6.414, -3.333, 11.215], [-5.108, -0.718, 11.225], [-3.797, 1.907, 11.206], [-4.482, -7.583, 11.723], [-3.176, -4.97, 11.705], [-1.867, -2.329, 11.723], [-7.111, -12.821, 11.717], [-5.821, -10.206, 11.712], [-6.465, -8.23, 12.668], [-5.14, -5.62, 12.653], [-3.829, -2.987, 12.665], [-2.498, -0.344, 12.729], [-7.78, -10.886, 12.707], [-8.38, -7.278, 12.768], [-7.004, -4.668, 12.716], [-5.751, -2.039, 12.768], [-4.443, 0.534, 12.722], [-9.642, -9.837, 12.723], [-10.199, -7.909, 13.734], [-8.742, -5.404, 13.762], [-7.538, -2.823, 13.713], [-6.292, -0.215, 13.727], [-11.086, -10.804, 13.823], [-5.354, 0.21, 15.922], [-8.146, 1.252, 15.516], [-7.992, -1.378, 15.757], [-7.616, -4.309, 15.861], [-10.508, -0.247, 15.679], [-10.177, -3.076, 15.602], [-10.3, -5.86, 15.724], [-9.804, -8.957, 15.897], [-12.642, -4.563, 15.679], [-12.491, -7.334, 15.576], [-12.559, -10.19, 15.732], [-14.784, -9.033, 15.722], [-6.557, 1.437, 17.845], [-8.929, 2.65, 17.867], [-8.908, -0.092, 17.852], [-8.67, -2.943, 17.833], [-6.234, -1.462, 17.81], [-11.132, -1.69, 17.821], [-11.059, -4.449, 17.816], [-10.861, -7.356, 17.819], [-8.479, -5.844, 17.821], [-13.324, -6.013, 17.836], [-13.215, -8.797, 17.863], [-10.73, -10.272, 17.853], [-5.51, 0.018, 19.939], [-8.117, 1.327, 19.939], [-7.909, -1.509, 19.939], [-7.701, -4.346, 19.939], [-10.516, -0.2, 19.939], [-10.308, -3.037, 19.939], [-10.1, -5.873, 19.939], [-9.892, -8.71, 19.939], [-12.707, -4.564, 19.939], [-12.499, -7.401, 19.939], [-12.291, -10.237, 19.939], [-14.898, -8.928, 19.939], [-6.448, 1.4, 22.094], [-9.055, 2.709, 22.094], [-8.847, -0.128, 22.094], [-8.639, -2.964, 22.094], [-6.24, -1.437, 22.094], [-11.246, -1.655, 22.094], [-11.038, -4.491, 22.094], [-10.83, -7.328, 22.094], [-8.431, -5.8, 22.094], [-13.438, -6.019, 22.094], [-13.229, -8.855, 22.094], [-10.622, -10.164, 22.094]]}, "structure_relaxed_by_DFT": {"cell_angstrom": [[-5.214, 2.618, 0.0], [-6.573, -13.091, 0.0], [0.0, 0.0, 27.594]], "elements": ["N", "N", "N", "N", "N", "Ta", "Ta", "Ta", "Ta", "Ta", "N", "N", "N", "N", "N", "Ta", "Ta", "Ta", "Ta", "Ta", "N", "N", "N", "N", "N", "Ta", "Ta", "Ta", "Ta", "Ta", "N", "N", "N", "N", "N", "Ta", "Ta", "Ta", "Ta", "Ta", "N", "N", "N", "N", "N", "Ta", "Ta", "Ta", "Ta", "Ta", "N", "N", "N", "N", "N", "Ta", "Ta", "Ta", "Ta", "Ta", "N", "N", "N", "N", "N", "Ta", "Ta", "Ta", "Ta", "Ta", "Os", "Os", "Os", "Os", "Os", "Os", "Os", "Os", "Os", "Os", "Os", "Os", "Os", "Os", "Os", "Os", "Os", "Os", "Os", "Os", "Os", "Os", "Os", "Os", "Os", "Os", "Os", "Os", "Os", "Os", "Os", "Os", "Os", "Os", "Os", "Os", "Os", "Os", "Os", "Os", "Os", "Os", "Os", "Os", "Os", "Os", "Os", "Os"], "positions_angstrom": [[-5.092, -8.918, 5.5], [-3.777, -6.3, 5.5], [-2.462, -3.681, 5.5], [-1.148, -1.063, 5.5], [-6.406, -11.536, 5.5], [-6.61, -9.795, 6.269], [-5.296, -7.176, 6.269], [-3.981, -4.558, 6.269], [-2.666, -1.94, 6.269], [-1.351, 0.678, 6.269], [-7.166, -6.237, 6.782], [-5.852, -3.619, 6.782], [-4.537, -1.0, 6.782], [-3.222, 1.618, 6.782], [-8.481, -8.855, 6.782], [-9.085, -6.913, 7.394], [-7.77, -4.294, 7.394], [-6.456, -1.676, 7.394], [-5.141, 0.942, 7.394], [-10.4, -9.531, 7.394], [-5.872, -8.526, 8.01], [-4.557, -5.908, 8.01], [-3.243, -3.289, 8.01], [-1.928, -0.671, 8.01], [-7.187, -11.144, 8.01], [-7.811, -9.192, 8.775], [-6.497, -6.573, 8.775], [-5.182, -3.955, 8.775], [-3.867, -1.337, 8.775], [-2.552, 1.282, 8.775], [-8.435, -5.6, 9.154], [-7.12, -2.982, 9.154], [-5.805, -0.364, 9.154], [-4.491, 2.255, 9.154], [-9.749, -8.218, 9.154], [-5.176, -8.875, 10.035], [-3.862, -6.258, 10.037], [-2.551, -3.638, 10.033], [-1.236, -1.015, 10.022], [-6.492, -11.491, 10.02], [-7.082, -7.918, 10.467], [-5.78, -5.294, 10.411], [-4.457, -2.677, 10.472], [-3.154, -0.056, 10.448], [-8.408, -10.53, 10.436], [-9.026, -8.566, 11.204], [-7.719, -5.964, 11.189], [-6.408, -3.337, 11.186], [-5.105, -0.727, 11.213], [-3.801, 1.907, 11.186], [-4.475, -7.581, 11.779], [-3.172, -4.973, 11.771], [-1.853, -2.321, 11.714], [-7.146, -12.799, 11.64], [-5.806, -10.222, 11.724], [-6.444, -8.236, 12.743], [-5.112, -5.62, 12.737], [-3.839, -3.001, 12.728], [-2.464, -0.339, 12.687], [-7.757, -10.913, 12.675], [-8.366, -7.3, 12.718], [-6.994, -4.692, 12.664], [-5.735, -2.005, 12.727], [-4.448, 0.518, 12.701], [-9.623, -9.838, 12.682], [-10.135, -7.955, 13.721], [-8.62, -5.485, 13.744], [-7.323, -2.929, 13.74], [-6.304, -0.153, 13.71], [-10.757, -10.972, 13.875], [-5.14, -0.191, 15.833], [-8.057, 1.111, 15.572], [-7.803, -1.522, 15.702], [-7.402, -4.544, 15.844], [-10.311, -0.493, 15.616], [-9.876, -3.391, 15.434], [-10.083, -6.08, 15.693], [-9.607, -9.111, 15.823], [-12.374, -4.749, 15.631], [-12.324, -7.553, 15.521], [-12.325, -10.508, 15.699], [-14.508, -9.264, 15.668], [-6.262, 1.167, 17.797], [-8.73, 2.472, 17.824], [-8.696, -0.291, 17.81], [-8.458, -3.155, 17.784], [-6.018, -1.709, 17.773], [-10.888, -1.916, 17.772], [-10.835, -4.642, 17.777], [-10.624, -7.594, 17.782], [-8.22, -6.076, 17.794], [-13.129, -6.233, 17.772], [-12.958, -9.032, 17.797], [-10.454, -10.462, 17.806], [-5.276, -0.205, 19.848], [-7.883, 1.104, 19.848], [-7.675, -1.733, 19.848], [-7.467, -4.569, 19.848], [-10.282, -0.424, 19.848], [-10.074, -3.26, 19.848], [-9.866, -6.096, 19.848], [-9.658, -8.933, 19.848], [-12.473, -4.787, 19.848], [-12.265, -7.624, 19.848], [-12.057, -10.46, 19.848], [-14.664, -9.151, 19.848], [-6.214, 1.176, 22.004], [-8.821, 2.486, 22.004], [-8.613, -0.351, 22.004], [-8.405, -3.187, 22.004], [-6.006, -1.66, 22.004], [-11.012, -1.878, 22.004], [-10.804, -4.715, 22.004], [-10.596, -7.551, 22.004], [-8.197, -6.024, 22.004], [-13.204, -6.242, 22.004], [-12.996, -9.078, 22.004], [-10.388, -10.388, 22.004]]}, "notes_on_the_results": {"known_limit": "The work to part is the strained film's, while the metal's surface energy is the unstrained one. The contact angle, the cap on the work of adhesion and any interface energy therefore mix the two, and may be biased where the strain changes the film's area by over 5%, as it does in this cell. The size of that bias wasn't calculated. ", "warnings": ["The ceramic's top, from which the height is taken, is at its highest Ta, and 0.22 Å above the bare face's. Of the atoms in its outer 1 Å, 6 of 10 Ta have risen by 0.11 to 0.22 Å and 5 of 5 N have sunk by 0.13 to 0.19 Å. The rest have kept their heights within 0.1 Å."]}, "run_times": ["search of a film's placings with PET-MAD (118 atoms): 81 s on 16 vCPUs (Intel Xeon).", "r²SCAN+rVV10 relaxation of a slab, 5 runs (48 to 118 atoms): 82 to 973 s each on 16 vCPUs (AMD EPYC, Intel Xeon)."]}